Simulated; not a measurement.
{"formula": "Mn(CO3)(SO4)", "space_group": "P2_1/m", "property": "lattice thermal conductivity", "of": {"temperature_K": 300}, "method": {"name": "harmonic phonons by finite displacements in r²SCAN+U+rVV10", "program": "Our DFT code for the forces and phonopy 4.13 for the interpolation, with our own scripts for the force constants and sums", "known_error": "In our tests of r²SCAN, 11 of 136 crystals with a measured structure had an imaginary mode, and in 7 crystals whose lowest mode was at 20i to 73i cm⁻¹, VASP's lay within 9 cm⁻¹ of it."}, "notes": ["Wavevectors q are in the reciprocal axes of the conventional cell.", "The remaining notes are on the crystal's structure and ground state.", "In our tests on oxides, the gap in r²SCAN with a U missed measured ones by 0.5 eV on average, and was about as often too wide as too narrow.", "r²SCAN+U+rVV10 can choose the wrong magnetic order, or give one to a crystal that really has none."], "caution": "Some of these results are doubtful; see the notes after them.", "values": {"conductivity_W_per_m_K": null}, "structure": {"cell": {"a": 4.977, "b": 6.097, "c": 7.828, "beta": 96.38}, "sites": [["Mn", "2e", 0.208, 0.25, 0.3081], ["C", "2e", 0.2884, 0.25, 0.0219], ["S", "2e", 0.7355, 0.25, 0.5846], ["O", "2e", 0.0473, 0.25, 0.0807], ["O", "2e", 0.335, 0.25, 0.8749], ["O", "2e", 0.4418, 0.25, 0.5285], ["O", "2e", 0.4726, 0.25, 0.1601], ["O", "2e", 0.8805, 0.25, 0.4322], ["O", "4f", 0.1902, 0.5611, 0.3022]], "relaxed_in": "r²SCAN+U+rVV10 (U = 1.7 eV on Mn)", "starting_structure": "a calculated one from the Alexandria database"}, "ground_state": {"method": "r²SCAN+U+rVV10", "program": "our DFT code", "energy_above_hull_meV_per_atom": 111, "magnetic_order": "antiferromagnetic"}, "notes_on_the_results": {"notes": ["No conductivity was calculated, since the Boltzmann equation needs every phonon to be real.", "There are imaginary modes at 4 of the 8 wavevectors that were calculated. The lowest calculated mode is 83i cm⁻¹ at q = (1/2, 0, 1/2). It has 95% of its kinetic energy on O. O moves furthest. So the crystal would distort at 0 K, unless zero-point motion prevents it. Heat can make such a structure stable, which harmonic phonons can't show.", "The remaining notes are on the crystal's structure and ground state.", "In rougher runs, whose k-points may differ, another magnetic order lies only 1.4 meV per Mn above the one that is given, and has a gap in r²SCAN+U+rVV10 that is about 0.4 eV wider."]}, "run_times": {"this_property": ["Our DFT code, r²SCAN+U+rVV10 single point, 156 runs (spin-polarised): from 34 s (20 atoms, 288 k-points) to 4.2 min (40 atoms, 144 k-points) on 16 vCPUs, summing to 4.4 h.", "Our DFT code, PBEsol+U single point, 3 runs (20 atoms, spin-polarised): from 11 s (24 k-points, light settings) to 17 s (40 k-points) on 4 vCPUs (AMD EPYC), summing to 39 s.", "Our DFT code, PBEsol+U single point (20 atoms, 192 k-points, spin-polarised): 16 s on 16 vCPUs (AMD EPYC).", "Our DFT code, PBEsol+U relaxation, 3 runs (20 atoms, spin-polarised): from 14 s (72 k-points, 2 steps) to 39 s (90 k-points, 13 steps) on 16 vCPUs (AMD EPYC), summing to 74 s.", "Our DFT code, PBEsol+U search for the lowest filling of the orbitals (20 atoms, 12 k-points, spin-polarised, light settings): 11 s on 4 vCPUs (AMD EPYC).", "Our DFT code, PBEsol+U single point with band energies, 2 runs (20 atoms, 160 k-points, spin-polarised): 39 s (bands at 57 k-points) and 40 s (bands at 173 k-points) on 16 vCPUs (AMD EPYC).", "Our DFT code, PBEsol+U DFPT permittivity and Born charges with their ground state (20 atoms, 160 k-points, further k-points of its own for the field's response, spin-polarised): 2.9 min on 16 vCPUs (AMD EPYC).", "phonopy, phonon spectrum and thermal properties from given force constants (20 atoms): 7 s on 4 vCPUs (AMD EPYC).", "phonopy, phonon density of states from given force constants (20 atoms): 4 s on 4 vCPUs (AMD EPYC).", "Together these used 71 vCPU-hours."]}}